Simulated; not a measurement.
{"formula": "Sc3TiCu4", "space_group": "P4/mmm", "property": "orbital make-up of the electronic states", "method": {"name": "r²SCAN, with Löwdin's projections of the states", "program": "our DFT code", "known_error": "In our tests on 61 crystals, our DFT code and VASP agreed within 0.05 eV on a centre and 1 point on a share nine times in ten, but another choice of orbitals often changes a share by 10 to 60% of itself, and typically moves a centre by 0.1 eV, or by 0.3 for an early metal's d and 0.7 for a metal's p."}, "notes": ["Our DFT code projects the states on free atoms' orbitals, made orthogonal by Löwdin's method, and our own script averages over energy, so counts and shares are approximate.", "A shell's centre is the mean energy of the middle 80% of its filled states, over all its element's atoms, and its marks are the means around their 10% and 90% points. Its count includes its share of the bonds, so a formally empty shell has one too.", "Energies are from the Fermi level, and states are counted down to −12 eV, or −17 for Sc 3d and Ti 3d. A shell may have gaps between its marks, so its centre is a mean and needn't be a level. Weight in a distant band can pull a mark far out, and the centre too.", "Densities of states are of both spins, and are converged to about 5%, except beside narrow peaks and in dips. Those at the Fermi level are averaged over about 0.1 eV, so beside a steep edge they take in its tail.", "The rest of the states lies in shells that aren't named, such as most elements' outer s, or in no orbital, as between the atoms. Most metals' empty p shells aren't projected on, so their neighbours' counts and shares take in part of that weight.", "The d shell of Sc is wide enough to take in part of the neighbours' states, so its weight in the filled states and at the Fermi level can be too high.", "The remaining notes are on the crystal's structure and ground state.", "r²SCAN can give a metal moments that are too large, or that the real one lacks, and can choose the wrong order."], "structure": {"cell": {"a": 3.19, "c": 12.793}, "sites": [["Sc", "1a", 0, 0, 0], ["Sc", "2g", 0, 0, 0.2572], ["Ti", "1b", 0, 0, 0.5], ["Cu", "2h", 0.5, 0.5, 0.1273], ["Cu", "2h", 0.5, 0.5, 0.3896]], "relaxed_in": "r²SCAN", "starting_structure": "a calculated one from the Alexandria database"}, "values": {"filled_shells": {"Sc 3d": {"electrons_per_atom": 2.0, "centre_eV": -1.91, "lower_mark_eV": -4.2, "upper_mark_eV": -0.3}, "Ti 3d": {"electrons_per_atom": 3.0, "centre_eV": -1.58, "lower_mark_eV": -4.1, "upper_mark_eV": -0.2}, "Cu 3d": {"electrons_per_atom": 9.7, "centre_eV": -3.39, "lower_mark_eV": -4.0, "upper_mark_eV": -2.7}}, "states_at_the_fermi_level_per_eV_per_atom": 0.61, "mean_states_per_eV_per_atom_in_ranges_from_the_fermi_level": {"−1.5 to 0 eV": 0.66, "−0.3 to 0 eV": 0.74, "0 to 0.3 eV": 0.68, "0 to 1.5 eV": 0.89}, "shares_at_the_fermi_level_percent": {"Sc 3d": 43, "Ti 3d": 21, "Cu 3d": 8, "the rest": 28}, "states_at_the_fermi_level_per_eV_per_atom_of_its_element": {"Sc 3d": 0.7, "Ti 3d": 1.04, "Cu 3d": 0.096}}, "ground_state": {"method": "r²SCAN", "program": "our DFT code", "energy_above_hull_meV_per_atom": 29, "magnetic_order": "antiferromagnetic"}, "notes_on_the_results": {"notes": ["Within 1.5 eV of the Fermi level the density of states, per eV and atom and averaged over about 0.1 eV, is highest (1.57) at +0.70 eV. It stays above half of that from +0.38 to +0.88 eV. Within 1.5 eV of the Fermi level it is lowest (0.35) at the lower end of that range."]}, "run_times": {"this_property": ["Our DFT code, r²SCAN single point with density of states (16 atoms, 363 k-points, 1,323-point k-mesh for the density of states, spin-polarised): 61 s on 16 vCPUs (AMD EPYC)."]}}